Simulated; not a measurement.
{"formula": "PtHg", "space_group": "P4/mmm", "property": "core-level shift in X-ray photoemission", "of": {"line": "Pt 4f", "reference": "platinum, in space group 225"}, "method": {"name": "r²SCAN without spin–orbit coupling, with a core electron lifted to the Fermi level on one atom in a supercell of 32 atoms, and the valence electrons relaxed (ΔSCF). Our own script subtracts the reference crystal's result", "program": "VASP 6.6.1", "known_error": "In our tests on 43 lines of metals it missed the measured shifts by 0.3 eV on average, and Pd's and Pt's in intermetallics were about 0.6 too high."}, "notes": ["A positive shift is a higher binding energy than the reference's. The initial-state part is from the level's depth in the ground state, and the screening part is positive where the hole is screened less well than in the reference. Satellites, vibrations and surfaces are left out.", "The level's depth is from the crystal's own cell, and the screening part from two runs of the supercell with the same settings, with the hole and without. There the hole's atom is a species of its own, and the others may have softer PAW files.", "The reference was calculated at its measured structure."], "structure": {"cell": {"a": 3.002, "c": 3.906}, "sites": [["Pt", "1a", 0, 0, 0], ["Hg", "1d", 0.5, 0.5, 0.5]], "relaxed_in": "r²SCAN", "starting_structure": "a measured one from the Crystallography Open Database"}, "values": {"binding_energy_from_the_fermi_level_eV": 70.99, "binding_energy_shift_eV": -0.08, "initial_state_part_eV": -0.65, "screening_part_eV": 0.57, "counted_from": "the Fermi level", "reference_counted_from": "the Fermi level"}, "ground_state": {"method": "r²SCAN", "program": "our DFT code", "energy_above_hull_meV_per_atom": 84, "magnetic_order": "none"}, "run_times": {"this_property": ["VASP, r²SCAN ground state with its core levels, 2 runs: 17 s (1 atom, 24×24×24 k-mesh) and 48 s (2 atoms, 5,808 k-points) on 16 vCPUs (AMD EPYC).", "VASP, r²SCAN ΔSCF core-level binding energy from a ground state and a core-hole run, 2 runs: 4.8 min (27 atoms, 4×4×4 k-mesh) and 9.4 min (32 atoms, 75 k-points) on 16 vCPUs (AMD EPYC).", "Together these used 4.1 vCPU-hours.", "Its runs, timed or not, include those on its reference."]}}